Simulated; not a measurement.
{"formula": "La2Pd2Zn3", "space_group": "C2/m", "property": "plasma frequency and Fermi velocity", "method": {"name": "r²SCAN", "program": "The DFT code and BoltzTraP2 26.3.1", "known_error": "In our tests on 28 metals, its plasma frequencies missed the measured ones by 13% in the median and were mostly too high, most of all in the magnets Fe and FeSn, at 1.7 and 2.6 times the measured."}, "notes": ["BoltzTraP2 interpolated the bands from 1024 irreducible k-points. The sums over the Fermi surface are at 300 K, without spin–orbit coupling. The plasma frequency is Drude's, unscreened. All electrons are taken to have one mean free path λ, which isn't calculated. Correlations that make electrons heavier are left out."], "structure": {"cell": {"a": 10.3, "b": 4.208, "c": 7.407, "beta": 114.68}, "sites": [["La", "4i", 0.3597, 0, 0.2408], ["Pd", "4i", 0.3678, 0, 0.795], ["Zn", "2a", 0, 0, 0], ["Zn", "4i", 0.1402, 0, 0.4353]], "relaxed_in": "r²SCAN", "starting_structure": "a calculated one from the Alexandria database"}, "values": {"plasma_frequency_eV": 3.5, "rms_fermi_velocity_1e5_m_per_s": 4.41, "resistivity_times_mean_free_path_1e-16_ohm_m2": 19.4, "lowest_plasma_frequency_eV": 2.55, "highest_plasma_frequency_eV": 4.12, "resistivity_times_mean_free_path_along_best_axis_1e-16_ohm_m2": 15.3, "resistivity_times_mean_free_path_along_worst_axis_1e-16_ohm_m2": 31.5}, "ground_state": {"method": "r²SCAN", "program": "dft", "energy_above_hull_meV_per_atom": 31, "magnetic_order": "none"}, "notes_on_the_results": {"notes": ["The plasma frequency is 4.12 eV along b, 3.65 at 7° from [10−1] and 2.55 at 14° from [101], with a root mean square of 3.50. On their own k-mesh, these sums have 0.50 states per eV and atom at the Fermi level.", "The resistivity times λ is 15.3 × 10⁻¹⁶ Ω m² along b, 17.3 at 4° from [10−1] and 31.5 at 16° from [101], with a harmonic mean of 19.4."]}, "run_times": {"this_property": ["r²SCAN single point with band energies, 5 runs (7 atoms, 384 k-points): from 10 s (bands at 144 k-points) to 20 s (bands at 1,024 k-points) on 16 vCPUs (AMD EPYC), summing to 74 s.", "BoltzTraP2, band interpolation and Boltzmann transport, 3 runs (7 atoms, 5 bands): from 3 s (144 irreducible k-points) to 7 s (1,024 irreducible k-points) on 4 vCPUs (AMD EPYC), summing to 14 s.", "Together these used 21 vCPU-minutes."]}}